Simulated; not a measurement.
{"formula": "Mg4PdGa", "space_group": "C2/c", "property": "orbital make-up of the electronic states", "method": {"name": "r²SCAN, with Löwdin's projections of the states", "program": "our DFT code", "known_error": "In our tests on 61 crystals, our DFT code and VASP agreed within 0.05 eV on a centre and 1 point on a share nine times in ten, but another choice of orbitals often changes a share by 10 to 60% of itself, and typically moves a centre by 0.1 eV, or by 0.3 for an early metal's d and 0.7 for a metal's p."}, "notes": ["Our DFT code projects the states on free atoms' orbitals, made orthogonal by Löwdin's method, and our own script averages over energy, so counts and shares are approximate.", "A shell's centre is the mean energy of the middle 80% of its filled states, over all its element's atoms, and its marks are the means around their 10% and 90% points. Its count includes its share of the bonds, so a formally empty shell has one too.", "Energies are from the Fermi level, and states are counted down to −12 eV, or −17 for Ga 4s and Ga 4p. A shell may have gaps between its marks, so its centre is a mean and needn't be a level. Weight in a distant band can pull a mark far out, and the centre too.", "Densities of states are of both spins, and are converged to about 5%, except beside narrow peaks and in dips. Those at the Fermi level are averaged over about 0.1 eV, so beside a steep edge they take in its tail."], "caution": "Some of these results are doubtful; see the notes after them.", "structure": {"cell": {"a": 8.15, "b": 12.104, "c": 5.476, "beta": 115.85}, "sites": [["Mg", "8f", 0.1165, 0.1779, 0.073], ["Mg", "8f", 0.2047, 0.4287, 0.3099], ["Pd", "4e", 0, 0.0049, 0.25], ["Ga", "4e", 0, 0.6291, 0.25]], "relaxed_in": "r²SCAN", "starting_structure": "a calculated one from the Alexandria database"}, "values": {"filled_shells": {"Pd 4d": {"electrons_per_atom": 9.7, "centre_eV": -3.46, "lower_mark_eV": -4.5, "upper_mark_eV": -2.1}, "Ga 4s": {"electrons_per_atom": 1.7, "centre_eV": -6.2, "lower_mark_eV": -8.0, "upper_mark_eV": -2.4}, "Ga 4p": {"electrons_per_atom": 3.6, "centre_eV": -2.27, "lower_mark_eV": -4.8, "upper_mark_eV": -0.5}}, "states_at_the_fermi_level_per_eV_per_atom": 0.35, "mean_states_per_eV_per_atom_in_ranges_from_the_fermi_level": {"−1.5 to 0 eV": 0.36, "−0.3 to 0 eV": 0.38, "0 to 0.3 eV": 0.36, "0 to 1.5 eV": 0.33}, "shares_at_the_fermi_level_percent": {"Ga 4p": 31, "Pd 4d": 5, "Ga 4s": 3, "the rest": 62}, "states_at_the_fermi_level_per_eV_per_atom_of_its_element": {"Pd 4d": 0.099, "Ga 4s": 0.054, "Ga 4p": 0.66}}, "ground_state": {"method": "r²SCAN", "program": "our DFT code", "energy_above_hull_meV_per_atom": 63, "magnetic_order": "none"}, "notes_on_the_results": {"notes": ["Within 1.5 eV of the Fermi level the density of states, per eV and atom and averaged over about 0.1 eV, is highest (0.41) at −1.20 eV. Within 1.5 eV of the Fermi level it is lowest (0.30) at +1.10 eV.", "The rest of the states lies in shells that aren't named, such as most elements' outer s, or in no orbital, as between the atoms. At the Fermi level it is so large that the named shells are a poor description. Most metals' empty p shells aren't projected on, so their neighbours' counts and shares take in part of that weight.", "The remaining notes are on the crystal's structure and ground state.", "The crystal lies 63 meV per atom above another structure of this formula, one from Alexandria in space group I422."]}, "run_times": {"this_property": ["Our DFT code, r²SCAN single point with density of states (12 atoms, 252 k-points, 1,573-point k-mesh for the density of states): 70 s on 16 vCPUs (Intel Xeon)."]}}